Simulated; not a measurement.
{"formula": "C20H32Cl9In3P4", "space_group": "P1", "property": "band gap", "method": {"name": "HSE06, without phonons or spin–orbit coupling, but for the values that name the coupling", "program": "dft"}, "notes": ["Coordinates of k are in the reciprocal axes of the conventional cell."], "values": {"band_gap_eV": 4.26, "gap_type": "indirect", "valence_top_at": "zone-boundary point k = (0.5, 0, 0)", "conduction_bottom_at": "zone-boundary point k = (0.5, −0.5, 0.5)", "least_direct_gap_eV": 4.37, "least_direct_gap_at": "zone-boundary point k = (0.5, 0, 0)", "band_gap_with_spin_orbit_eV": 4.26}, "structure": {"cell": {"a": 8.029, "b": 9.342, "c": 12.77, "alpha": 102.39, "beta": 93.37, "gamma": 93.09}, "sites": [["In", "1a", 0.0053, 0.0007, 0.003], ["In", "1a", 0.0903, 0.482, 0.5936], ["In", "1a", 0.6742, 0.3988, 0.4385], ["C", "1a", 0.1429, 0.5563, 0.8944], ["C", "1a", 0.1432, 0.0798, 0.4893], ["C", "1a", 0.1827, 0.6696, 0.1954], ["C", "1a", 0.2445, 0.7975, 0.2673], ["C", "1a", 0.2607, 0.54, 0.1924], ["C", "1a", 0.2935, 0.2166, 0.7036], ["C", "1a", 0.3234, 0.2236, 0.2418], ["C", "1a", 0.3582, 0.3481, 0.7741], ["C", "1a", 0.3729, 0.0871, 0.7035], ["C", "1a", 0.3844, 0.7954, 0.3358], ["C", "1a", 0.402, 0.536, 0.2608], ["C", "1a", 0.4318, 0.6636, 0.8003], ["C", "1a", 0.4649, 0.666, 0.3338], ["C", "1a", 0.5014, 0.3457, 0.8412], ["C", "1a", 0.5141, 0.0865, 0.7714], ["C", "1a", 0.5788, 0.2161, 0.8402], ["C", "1a", 0.5947, 0.3173, 0.1298], ["C", "1a", 0.6185, 0.8005, 0.5481], ["C", "1a", 0.8159, 0.7528, 0.3605], ["C", "1a", 0.9419, 0.1298, 0.6755], ["P", "1a", 0.1091, 0.2093, 0.6122], ["P", "1a", 0.2638, 0.5213, 0.7776], ["P", "1a", 0.4947, 0.3613, 0.2554], ["P", "1a", 0.6502, 0.6721, 0.4242], ["H", "1a", 0.0389, 0.0825, 0.4309], ["H", "1a", 0.0445, 0.469, 0.8867], ["H", "1a", 0.0734, 0.6713, 0.1416], ["H", "1a", 0.0864, 0.6606, 0.8977], ["H", "1a", 0.1497, 0.9685, 0.5022], ["H", "1a", 0.1829, 0.8984, 0.2692], ["H", "1a", 0.2226, 0.562, 0.9676], ["H", "1a", 0.2596, 0.1151, 0.4593], ["H", "1a", 0.2095, 0.4407, 0.1366], ["H", "1a", 0.2416, 0.2226, 0.1704], ["H", "1a", 0.2522, 0.2469, 0.3128], ["H", "1a", 0.3231, -0.0148, 0.6505], ["H", "1a", 0.3757, 0.1167, 0.2338], ["H", "1a", 0.3774, 0.766, 0.7935], ["H", "1a", 0.4326, 0.8963, 0.3908], ["H", "1a", 0.495, 0.6795, 0.8803], ["H", "1a", 0.5215, 0.635, 0.7396], ["H", "1a", 0.504, 0.7643, 0.5796], ["H", "1a", 0.5025, 0.3104, 0.0622], ["H", "1a", 0.5542, 0.4465, 0.8944], ["H", "1a", 0.5747, -0.0145, 0.7711], ["H", "1a", 0.6099, 0.9119, 0.5355], ["H", "1a", 0.6484, 0.2111, 0.1238], ["H", "1a", 0.6899, 0.2164, 0.8927], ["H", "1a", 0.6951, 0.3997, 0.1277], ["H", "1a", 0.725, 0.7985, 0.605], ["H", "1a", 0.7849, 0.8618, 0.3506], ["H", "1a", 0.8298, 0.6831, 0.2817], ["H", "1a", 0.8253, 0.1243, 0.6261], ["H", "1a", 0.929, 0.1993, 0.7545], ["H", "1a", 0.9328, 0.7593, 0.4098], ["H", "1a", 0.9715, 0.0202, 0.685], ["Cl", "1a", 0.0032, 0.2528, 0.992], ["Cl", "1a", 0.1088, 0.741, 0.5871], ["Cl", "1a", 0.2877, 0.9392, 0.0036], ["Cl", "1a", 0.3828, 0.4389, 0.5174], ["Cl", "1a", 0.6562, 0.1392, 0.4429], ["Cl", "1a", 0.7865, 0.4786, 0.642], ["Cl", "1a", 0.8468, 0.8507, 0.8531], ["Cl", "1a", 0.8867, 0.9811, 0.1656], ["Cl", "1a", 0.9774, 0.4028, 0.3901]], "relaxed_in": "r²SCAN+rVV10", "starting_structure": "a measured one from the Crystallography Open Database"}, "ground_state": {"method": "r²SCAN+rVV10", "program": "dft", "energy_above_hull_meV_per_atom": 64, "band_gap_eV": 3.57, "magnetic_order": "none"}, "notes_on_the_results": {"notes": ["Spin–orbit coupling doesn't change the gap in r²SCAN on this structure, and so is taken not to change HSE06's."], "on_the_method": {"known_error": "In our tests on ten ionic halides to which it gave 4 to 6 eV, HSE06 was 1.1 to 2.6 eV narrower than the measured band gap."}}, "run_times": {"this_property": ["HSE06 single point with band energies (68 atoms, 6 k-points, bands at 8 k-points): 62 s on 32 vCPUs (AMD EPYC).", "r²SCAN single point, 2 runs (68 atoms): 18 s (12 k-points) and 51 s (48 k-points) on 16 vCPUs (AMD EPYC).", "r²SCAN single point with band energies, 3 runs (68 atoms, 12 k-points): from 33 s (bands at 15 k-points) to 2.1 min (bands at 83 k-points) on 16 vCPUs (AMD EPYC), summing to 4.5 min.", "r²SCAN+SOC single point with band energies (68 atoms, 12 k-points, with a search for the band edges over many further k-points): 7.5 min on 16 vCPUs (AMD EPYC).", "Together these used 4.1 vCPU-hours.", "Of these, the runs added for a study of the band edges with spin–orbit coupling (methods run: r²SCAN, r²SCAN+SOC) used 3.5 vCPU-hours.", "A calculation may also rest on runs that weren't added for it."]}}